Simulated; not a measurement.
{"formula": "Sr4Cr3O9", "space_group": "P1", "property": "a calculation that gave no result", "of": {"calculation": "a switching path"}, "method": {"name": "a switching path, for the crystal as relaxed in r²SCAN+U (U = 1 eV on Cr)", "program": "The DFT code for the ground state"}, "notes": ["The remaining notes are on the crystal's structure and ground state.", "In our tests on oxides, the gap in r²SCAN with a U missed measured ones by 0.5 eV on average, and was about as often too wide as too narrow.", "r²SCAN+U can choose the wrong magnetic order, or give one to a crystal that really has none.", "With a U, an order of the d orbitals can distort a crystal far more than it really does."], "caution": "The crystal's structure or ground state is in some doubt; see the notes after the results.", "structure": {"cell": {"a": 7.762, "b": 9.66, "c": 9.662, "alpha": 60.03, "beta": 89.86, "gamma": 89.9}, "sites": [["Sr", "1a", 0, 0, 0], ["Sr", "1a", 0.0001, 0.2684, 0.3628], ["Sr", "1a", 0.2414, 0.9414, 0.3888], ["Sr", "1a", 0.2444, 0.3038, 0.6676], ["Sr", "1a", 0.2438, 0.6618, 0.0311], ["Sr", "1a", 0.4989, 0.3181, 0.3636], ["Sr", "1a", 0.4989, 0.9528, 0.0456], ["Sr", "1a", 0.5039, 0.6409, 0.6791], ["Sr", "1a", 0.7547, 0.3325, 0.6963], ["Sr", "1a", 0.7555, 0.608, 0.0587], ["Sr", "1a", 0.7572, 0.9673, 0.3374], ["Sr", "1a", 0.9982, 0.637, 0.7289], ["Cr", "1a", 0.1096, 0.9677, 0.6993], ["Cr", "1a", 0.2261, 0.3035, 0.0241], ["Cr", "1a", 0.3363, 0.6376, 0.3621], ["Cr", "1a", 0.4361, 0.9698, 0.6945], ["Cr", "1a", 0.5591, 0.3051, 0.0301], ["Cr", "1a", 0.6616, 0.6368, 0.3637], ["Cr", "1a", 0.7697, 0.9735, 0.6987], ["Cr", "1a", 0.8865, 0.2998, 0.0314], ["Cr", "1a", 0.999, 0.6307, 0.3642], ["O", "1a", 0.0466, 0.1383, 0.1825], ["O", "1a", 0.0519, 0.3114, 0.8694], ["O", "1a", 0.0569, 0.4458, 0.0431], ["O", "1a", 0.1651, 0.6321, 0.5154], ["O", "1a", 0.1695, 0.4865, 0.3555], ["O", "1a", 0.1696, 0.7917, 0.2146], ["O", "1a", 0.269, 0.1192, 0.5244], ["O", "1a", 0.2709, 0.797, 0.7182], ["O", "1a", 0.2721, 0.9921, 0.8471], ["O", "1a", 0.3849, 0.1383, 0.1479], ["O", "1a", 0.3882, 0.3571, 0.859], ["O", "1a", 0.3919, 0.4227, 0.0801], ["O", "1a", 0.4984, 0.4785, 0.5221], ["O", "1a", 0.4985, 0.797, 0.3615], ["O", "1a", 0.5004, 0.6379, 0.2032], ["O", "1a", 0.6053, 0.1377, 0.6532], ["O", "1a", 0.6046, 0.9295, 0.5705], ["O", "1a", 0.6084, 0.8436, 0.8598], ["O", "1a", 0.7238, 0.1527, 0.0066], ["O", "1a", 0.7258, 0.28, 0.2023], ["O", "1a", 0.7277, 0.4755, 0.8809], ["O", "1a", 0.827, 0.6445, 0.5125], ["O", "1a", 0.8293, 0.4787, 0.3714], ["O", "1a", 0.8317, 0.7835, 0.2106], ["O", "1a", 0.9404, 0.9554, 0.5541], ["O", "1a", 0.9436, 0.1294, 0.6867], ["O", "1a", 0.9485, 0.817, 0.8612]], "relaxed_in": "r²SCAN+U (U = 1 eV on Cr)", "starting_structure": "a calculated one from the Materials Project"}, "ground_state": {"method": "r²SCAN+U", "program": "dft", "energy_above_hull_meV_per_atom": 10, "magnetic_order": "antiferromagnetic"}, "notes_on_the_results": {"notes": ["The polarisation would be the change from a reference, a non-polar structure halfway to the reversed crystal, and each one that DFT was given couldn't be relaxed, or changed too far as it relaxed. The search found only far references, which take a large shear, or a shift of over 1.2 Å for some atom or 0.56 Å as a root mean square. A real crystal may well not switch by so long a route.", "The remaining notes are on the crystal's structure and ground state.", "The crystal's structure is within 0.1 Å of space group C2.", "The crystal's relaxation began in space group P3 with 48 atoms in the primitive cell, and didn't keep that symmetry."]}, "run_times": {"this_calculation": ["The learned potential PET-OMat, screening of polarisation-switching paths (96 atoms, 2 paths): 55 s on 4 vCPUs (AMD EPYC).", "r²SCAN+U relaxation, 8 runs (96 atoms, spin-polarised): from 1.7 min (8 k-points, 2 steps) to 24 min (12 k-points, 40 steps) on 16 vCPUs (AMD EPYC), summing to 95 min.", "r²SCAN+U single point, 4 runs (96 atoms, spin-polarised): from 6.0 min (36 k-points) to 10 min (60 k-points) on 16 vCPUs (AMD EPYC), summing to 32 min.", "Together these used 34 vCPU-hours."]}}